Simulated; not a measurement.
{"formula": "ScTeSe4", "space_group": "C2/m", "property": "plasma frequency and Fermi velocity", "method": {"name": "r²SCAN+rVV10", "program": "The DFT code and BoltzTraP2 26.3.1", "known_error": "In our tests on 28 metals, its plasma frequencies missed the measured ones by 13% in the median and were mostly too high, most of all in the magnets Fe and FeSn, at 1.7 and 2.6 times the measured."}, "notes": ["BoltzTraP2 interpolated the bands from 396 irreducible k-points. The sums over the Fermi surface are at 300 K, without spin–orbit coupling. The plasma frequency is Drude's, unscreened. All electrons are taken to have one mean free path λ, which isn't calculated. Correlations that make electrons heavier are left out."], "values": {"plasma_frequency_eV": 2.52, "rms_fermi_velocity_1e5_m_per_s": 3.83, "resistivity_times_mean_free_path_1e-16_ohm_m2": 31.7, "lowest_plasma_frequency_eV": 2.01, "highest_plasma_frequency_eV": 3.08, "resistivity_times_mean_free_path_along_best_axis_1e-16_ohm_m2": 22.0, "resistivity_times_mean_free_path_along_worst_axis_1e-16_ohm_m2": 46.4}, "structure": {"cell": {"a": 12.078, "b": 3.825, "c": 6.755, "beta": 96.62}, "sites": [["Sc", "2a", 0, 0, 0], ["Te", "2d", 0, 0.5, 0.5], ["Se", "4i", 0.135, 0, 0.3532], ["Se", "4i", 0.3728, 0, 0.1378]], "relaxed_in": "r²SCAN+rVV10", "starting_structure": "a calculated one from the Alexandria database"}, "ground_state": {"method": "r²SCAN+rVV10", "program": "dft", "energy_above_hull_meV_per_atom": 109, "magnetic_order": "none"}, "notes_on_the_results": {"notes": ["The plasma frequency is 3.08 eV at 17° from c, 2.36 along b and 2.01 at 17° from the normal to the bc plane, with a root mean square of 2.52. On their own k-mesh, these sums have 0.43 states per eV and atom at the Fermi level.", "The resistivity times λ is 22.0 × 10⁻¹⁶ Ω m² at 20° from c, 36.4 along b and 46.4 at 4° from [101], with a harmonic mean of 31.7."]}, "run_times": {"this_property": ["r²SCAN+rVV10 single point with band energies, 3 runs (6 atoms, 300 k-points): from 8 s (bands at 137 k-points) to 14 s (bands at 396 k-points) on 16 vCPUs (AMD EPYC), summing to 33 s.", "BoltzTraP2, band interpolation and Boltzmann transport, 2 runs (6 atoms, 3 bands): 3 s (137 irreducible k-points) and 3 s (396 irreducible k-points) on 4 vCPUs (AMD EPYC).", "Together these used 9.2 vCPU-minutes."]}}